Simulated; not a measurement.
{"formula": "Na2Cr2SbS6", "space_group": "C2/m", "property": "refractive index and optical absorption", "method": {"name": "r²SCAN by independent particles, moved to HSE06's gap, without excitons, local fields, phonons or spin–orbit coupling", "program": "dft", "known_error": "We have no test on magnets, and in our tests on 54 other crystals with direct gaps over 1.2 eV, it missed the refractive index measured below the gap by 3% on average."}, "notes": ["In a magnet one shift for all transitions is crude, and those within an ion's own shell, which colour many such crystals, are missing. If p, d or f levels of Sb form a band edge, spin–orbit coupling mixes them, which can brighten a weak or forbidden transition, though not one that parity forbids, and can shrink the spread between polarisations.", "HSE06 can open a false gap in a magnetic chalcogenide, pnictide or intermetallic compound of V, Cr, Fe, Co or Ni that is really a metal, or make a real gap far too wide: in one of our tests three times the measured one.", "The onsets share the error of HSE06's gap. In our tests on 44 magnetic insulators of 3d metals, HSE06 missed the measured gap, mostly an edge of absorption, by 0.7 eV on average, and was usually too wide.", "Coordinates of k are in the reciprocal axes of the conventional cell.", "The remaining notes are on the crystal's structure and ground state.", "r²SCAN can choose the wrong magnetic order, or give one to a crystal that really has none."], "caution": "The crystal's structure or ground state is in some doubt; see the notes after the results.", "structure": {"cell": {"a": 6.246, "b": 10.944, "c": 6.932, "beta": 106.94}, "sites": [["Na", "4g", 0, 0.1617, 0], ["Cr", "4h", 0, 0.3327, 0.5], ["Sb", "2c", 0, 0, 0.5], ["S", "4i", 0.2893, 0, 0.2963], ["S", "8j", 0.2405, 0.1783, 0.7011]], "relaxed_in": "r²SCAN", "starting_structure": "a calculated one from the Alexandria database"}, "values": {"refractive_index_at_long_wavelengths": 2.72, "electronic_permittivity": 7.41, "refractive_index_at_589_nm": 3.16, "refractive_index_at_589_nm_by_polarisation": {"perpendicular to the ab plane": 2.59, "along a": 3.4, "along b": 3.43}, "birefringence_at_long_wavelengths": 0.474, "birefringence_at_589_nm": 0.834, "abbe_number": null, "onset_of_direct_absorption_at_1_per_μm_eV": 2.31, "onset_above_band_gap_eV": 1.68, "onset_of_direct_absorption_at_10_per_μm_eV": 2.45, "direct_absorption_at_589_nm_per_μm": 0, "efficiency_of_an_ideal_solar_cell_0.5_μm_thick_by_direct_absorption_percent": 2.6}, "ground_state": {"method": "r²SCAN", "program": "dft", "energy_above_hull_meV_per_atom": 1, "magnetic_order": "ferromagnetic", "kind_of_order_is_decided_in_this_method": false}, "notes_on_the_results": {"notes": ["Every transition is moved up by 0.60 eV, which makes the least direct gap 2.10 eV, as in HSE06. The band gap in HSE06 is 0.63 eV, and without a phonon or the flip of a spin nothing is absorbed between the two.", "The transition across r²SCAN's least direct gap, at a point near k = (0.61, 0, −0.62), is forbidden or nearly so: its Kane energy 2|p|²/m is under 0.01 eV. The first transition at that point whose mean Kane energy is 1 eV or more lies 1.86 eV higher.", "Some polarisation reaches 1 per μm at 2.28 eV, and at 2.40 eV all of them do, a spread of 0.12 eV. The first polarisation lies nearly perpendicular to the bc plane and the last nearly perpendicular to the ab plane, 84° apart.", "Up to 9 eV, the mean ε₂, smoothed by 0.1 eV, has peaks of 6.0 at 2.8 eV, 8.1 at 3.5 eV, 9.2 at 5.6 eV and 8.7 at 6.4 eV.", "The mean index rises by 0.5149 from 656 to 486 nm, for an Abbe number of 4.2, which doesn't count, since the crystal absorbs at or near those wavelengths.", "Sunlight (AM1.5G) offers 61.3 mA/cm² above the band gap of 0.63 eV, of which a film 500 nm thick on a mirror, with no reflection at its front, absorbs 9.2 by direct transitions. With only the radiative loss of a perfect absorber with that gap, a film's efficiency would be 2.6%.", "The remaining notes are on the crystal's structure and ground state.", "The magnetic order is undecided, since the lowest states are too close to rank with confidence.", "Without a U, the gap in r²SCAN of a compound with moments on an open d shell can be several times too narrow."]}, "run_times": {"this_property": ["HSE06 single point with band energies, 2 runs (11 atoms, 36 k-points, bands at 6 k-points, spin-polarised): 36 to 42 s each on 16 vCPUs (Intel Xeon).", "PBEsol+U single point, 6 runs (11 atoms, 18 k-points, spin-polarised): 7 to 14 s each on 4 vCPUs (Intel Xeon), summing to 58 s.", "PBEsol+U search for the lowest filling of the orbitals (11 atoms, 18 k-points, spin-polarised, light settings): 9 s on 4 vCPUs (Intel Xeon).", "r²SCAN single point with independent-particle optics (11 atoms, 192 k-points, 48-point k-mesh for the optics, 105 bands, k·p interpolation between the k-points, spin-polarised): 44 s on 16 vCPUs (Intel Xeon).", "r²SCAN single point with independent-particle optics (11 atoms, 192 k-points, 1 k-point for the optics, 29 empty bands, spin-polarised): 31 s on 16 vCPUs (Intel Xeon).", "Together these used 45 vCPU-minutes."]}}